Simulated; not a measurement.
{"formula": "YCuAu4Ga2", "space_group": "R-3m", "property": "optical response and colour of a metal", "method": {"name": "r²SCAN", "program": "dft", "known_error": "In our tests on 21 metals, its reflectance near 633 nm missed the measured one by 4 percentage points in the median, but by 19 to 28 in copper, TiN and AuAl₂, and in an earlier test by 38 in VN."}, "notes": ["The spectrum is that of independent particles, without local fields or spin–orbit coupling. The free electrons' damping isn't calculated, but taken as 0.1 eV. The transitions between bands are smeared by 0.1 eV, and their lifetimes, which would smooth peaks and dips, are left out.", "A reflectance is a flat surface's at normal incidence, and the colour is that of its mirror reflection in daylight. They and ε are means over polarisations. The film is free-standing and has that mean ε, and the sunlight is AM1.5G. The sphere is far smaller than the wavelength, and a value for a range is a mean over photon energy.", "r²SCAN puts the filled d bands of Au too high, so any transitions from them begin too low, in a true metal by some tenths of an eV.", "The lowest plasmon is taken as the first energy at which ε₁ rises through zero with an ε₂ under 2, or under 5 if that zero is sharp. The strongest peak of energy loss can lie far higher. Over 8 eV ε₁ often grazes zero, so the plasmon can be many eV wide, and another zero could have counted. Its energy hasn't been tested against measurement."], "values": {"unscreened_plasma_energy_of_free_electrons_eV": 5.97, "least_unscreened_plasma_energy_over_polarisations_eV": 4.09, "polarisation_of_plasmon_and_onset": "across c", "lowest_plasmon_eV": 12.42, "interband_onset_eV": null, "reflectance_percent": {"450 nm": 55, "550 nm": 61, "633 nm": 76, "650 nm": 78}, "permittivity_at_633_nm": {"ε1": -15, "ε2": 12}, "interband_ε2": {"0.5 eV": 60, "0.75 eV": 54, "1 eV": 50, "1.25 eV": 40, "1.5 eV": 28, "2 eV": 11, "3 eV": 8.7, "5 eV": 6.8}, "plasmonic_quality_−ε1/ε2_at_633_nm": 1.2, "colour_CIELAB": {"L*": 84, "a*": 7, "b*": 8, "C*": 10}, "sunlight_absorbed_by_an_opaque_piece_percent": 29, "daylight_through_a_10_nm_film_percent": 33, "width_of_hyperbolic_range_eV": 0.0, "absorption_of_a_small_sphere_in_water_um2_per_um3": {"400 to 700 nm": 22, "700 to 1350 nm": 2.6}, "mean_interband_ε2_from_800_to_2500_nm": 46}, "structure": {"cell": {"a": 4.39, "c": 25.969}, "sites": [["Y", "3a", 0, 0, 0], ["Cu", "3b", 0, 0, 0.5], ["Au", "6c", 0, 0, 0.1348], ["Au", "6c", 0, 0, 0.3968], ["Ga", "6c", 0, 0, 0.2435]], "relaxed_in": "r²SCAN", "starting_structure": "a calculated one from the Alexandria database"}, "ground_state": {"method": "r²SCAN", "program": "dft", "energy_above_hull_meV_per_atom": 60, "magnetic_order": "none"}, "notes_on_the_results": {"notes": ["The free electrons' plasma energy is 5.97 eV (6.7 across c and 4.1 along c). The plasmon is given for light polarised across c, where the crystal conducts best. With the transitions between bands, the lowest plasmon lies at 12.42 eV, where that polarisation's ε₁ rises through zero and ε₂, with the free electrons' part, is 1.4.", "For light polarised across c, the ε₂ of the transitions between bands is already over 1 at 0.3 eV, the lowest energy that is looked at, so no onset is given. A clear window, in which it stays under 1 just above the plasmon, is looked for only where the plasmon lies under 5 eV.", "At 633 nm, by axis, ε is −15 + 8.3i across c and −13 + 19i along c. Depending on the polarisation, it reflects 80% across c and 69% along c, a contrast of 11 points.", "The absorption of a small sphere of it in water has no strong, clear peak between 0.5 and 5 eV, but rises to 76 μm² per μm³ by 5 eV. The sphere's plasmon needs ε₁ near −3.5 and a small ε₂.", "From 7.15 eV to 8 eV, the highest that is looked at, ε₁ is negative for one polarisation and positive for another, and that is the widest of several such stretches. But to count as hyperbolic it has to be larger in size than ε₂ in both, and no such range is 0.05 eV wide. Within that stretch it comes nearest at 7.46 eV, where ε is −0.51 + 3.5i across c and 0.49 + 3.2i along c."]}, "run_times": {"this_property": ["r²SCAN single point with independent-particle optics (8 atoms, 400 k-points, 116 bands, k·p interpolation between the k-points): 79 s on 4 vCPUs (AMD EPYC)."]}}